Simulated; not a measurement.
{"formula": "PmBiO4", "space_group": "C2/c", "property": "refractive index and optical absorption", "method": {"name": "r²SCAN by independent particles, moved to HSE06's gap, without excitons, local fields, phonons or spin–orbit coupling", "program": "our DFT code", "known_error": "We have no test with 4f electrons held in the core, and in our tests on 54 other crystals with direct gaps over 1.2 eV, it missed the refractive index measured below the gap by 3% on average."}, "notes": ["If p, d or f levels of Bi form a band edge, spin–orbit coupling mixes them, which can brighten a weak or forbidden transition, though not one that parity forbids, and can shrink the spread between polarisations. The 4f electrons of Pm are held in the core, so every transition from or to them is missing, and the real crystal can absorb light below these onsets.", "The onsets share the error of HSE06's gap. In our tests on six semiconductors with 4f electrons in the core, HSE06's gap was narrower than the measured one, mostly an edge of absorption, by 0.35 eV on average and by up to 0.6.", "The remaining notes are on the crystal's structure and ground state.", "Pm is calculated as trivalent, with its 4f electrons held in the core, so their moment and levels are left out. Its PAW file is pslibrary's, regenerated with an added f projector that was set by agreement with VASP.", "The gap in r²SCAN is typically 20 to 30% too narrow, by our tests.", "The ground state's values with spin–orbit coupling are our DFT code's without it, plus the changes that VASP finds in r²SCAN, since our DFT code can't add it with our PAW files that hold 4f electrons in the core."], "values": {"refractive_index_at_long_wavelengths": 2.21, "electronic_permittivity": 4.89, "refractive_index_at_589_nm": 2.36, "refractive_index_at_589_nm_by_polarisation": {"nearly perpendicular to the bc plane": 2.33, "along b": 2.33, "at 3° from c": 2.42}, "birefringence_at_long_wavelengths": 0.084, "birefringence_at_589_nm": 0.087, "abbe_number": null, "onset_of_direct_absorption_at_1_per_μm_eV": 2.44, "onset_above_band_gap_eV": 0.16, "onset_of_direct_absorption_at_10_per_μm_eV": 3.12, "direct_absorption_at_589_nm_per_μm": 0, "efficiency_of_an_ideal_solar_cell_0.5_μm_thick_by_direct_absorption_percent": 12.8}, "structure": {"cell": {"a": 7.336, "b": 11.347, "c": 5.301, "beta": 130.31}, "sites": [["Pm", "4e", 0, 0.1357, 0.25], ["Bi", "4e", 0, 0.6005, 0.25], ["O", "8f", 0.1668, 0.2846, 0.666], ["O", "8f", 0.2399, 0.4718, 0.2248]], "relaxed_in": "r²SCAN", "starting_structure": "a calculated one from the Open Quantum Materials Database"}, "ground_state": {"method": "r²SCAN", "program": "our DFT code", "energy_above_hull_meV_per_atom": 8, "magnetic_order_without_4f_moments": "none"}, "notes_on_the_results": {"notes": ["Every transition is moved up by 0.98 eV, which makes the least direct gap 2.36 eV, as in HSE06. The band gap in HSE06 is 2.28 eV, and without phonons nothing is absorbed between the two.", "The transition across r²SCAN's least direct gap, at Γ, is weak: its Kane energy 2|p|²/m is 0.58 eV, as a mean over polarisations. The first transition at that point whose mean Kane energy is 1 eV or more lies 0.19 eV higher.", "Some polarisation reaches 1 per μm at 2.36 eV, and at 2.65 eV all of them do, a spread of 0.28 eV. The first polarisation lies nearly perpendicular to the ab plane and the last at 14° from a, 83° apart.", "Up to 9 eV, the mean ε₂, smoothed by 0.1 eV, has peaks of 4.2 at 4.7 eV, 3.9 at 7.6 eV and 4.9 at 8.3 eV.", "The mean index rises by 0.2094 from 656 to 486 nm, for an Abbe number of 6.5, which doesn't count, since the crystal absorbs at or near those wavelengths.", "Sunlight (AM1.5G) offers 9.3 mA/cm² above the band gap of 2.28 eV, of which a film 500 nm thick on a mirror, with no reflection at its front, absorbs 7.0 by direct transitions. With only the radiative loss of a perfect absorber with that gap, a film's efficiency would be 12.8%.", "The remaining notes are on the crystal's structure and ground state.", "The crystal lies 8 meV per atom above another structure of this formula, one built by analogy with a form of PrBiO₄, in space group P2_1/c."]}, "run_times": {"this_property": ["Our DFT code, HSE06 single point with band energies (12 atoms, 90 k-points, bands at 5 k-points): 2.3 min on 16 vCPUs (Intel Xeon).", "Our DFT code, r²SCAN single point with independent-particle optics (12 atoms, 96 k-points, 48-point k-mesh for the optics, 97 bands, k·p interpolation between the k-points): 64 s on 4 vCPUs (Intel Xeon).", "Our DFT code, r²SCAN single point with independent-particle optics (12 atoms, 96 k-points, 1 k-point for the optics, 26 empty bands): 12 s on 4 vCPUs (Intel Xeon).", "Together these used 42 vCPU-minutes."]}}